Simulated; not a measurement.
{"formula": "Cs2Np2ZrSe6", "space_group": "C2/m", "property": "orbital make-up of the electronic states", "method": {"name": "r²SCAN+rVV10, with Löwdin's projections of the states", "program": "our DFT code", "known_error": "In our tests on 61 crystals, our DFT code and VASP agreed within 0.05 eV on a centre and 1 point on a share nine times in ten, but another choice of orbitals often changes a share by 10 to 60% of itself, and typically moves a centre by 0.1 eV, or by 0.3 for an early metal's d and 0.7 for a metal's p."}, "notes": ["Our DFT code projects the states on free atoms' orbitals, made orthogonal by Löwdin's method, and our own script averages over energy, so counts and shares are approximate.", "A shell's centre is the mean energy of the middle 80% of its filled states, over all its element's atoms, and its marks are the means around their 10% and 90% points. Its count includes its share of the bonds, so a formally empty shell has one too.", "Energies are from the valence-band top, and states are counted down to −12 eV, or −17 for Cs 5p, Np 6d, Zr 4d and Se 4p. A shell may have gaps between its marks, so its centre is a mean and needn't be a level. Weight in a distant band can pull a mark far out, and the centre too.", "In reality the 5f states of Np are much changed by spin–orbit coupling and by correlation, which are left out, so their figures are only a rough guide.", "The shares of the highest filled and the lowest empty state are means over any states that are degenerate with them. Those within 0.3 eV can differ, since a flatter band nearby can outweigh that state.", "The rest of the states lies in shells that aren't named, such as most elements' outer s, or in no orbital, as between the atoms. Most metals' empty p shells aren't projected on, so their neighbours' counts and shares take in part of that weight.", "The empty d shell of Cs isn't projected on, so the other atoms' shares take in part of that weight.", "The d shell of Np is wide enough to take in part of the neighbours' states, so its weight in the filled states can be too high.", "These states are calculated without spin–orbit coupling, which would split Cs 5p and Se 4p, and could mix or swap the make-up of the band edges.", "The remaining notes are on the crystal's structure and ground state.", "A partly filled 5f shell has several states in r²SCAN, and a calculation can end in one that is up to 0.1 eV per atom above the lowest, with another gap and another ranking of the magnetic orders.", "The ground state's moments on neptunium are the spins alone, without the orbital moments that spin–orbit coupling brings. The real moments on neptunium, and their order, may be quite different, or they may vanish.", "r²SCAN puts the filled 5f levels of neptunium too high and the empty ones too low, so the real gap may be much wider than r²SCAN's.", "The ground state's two gaps alone don't show whether spin–orbit coupling has inverted the bands.", "With spin–orbit coupling a gap in r²SCAN+rVV10 is usually too narrow, unless the bands are inverted, so it needn't be nearer the real one than the gap without.", "r²SCAN+rVV10 can choose the wrong magnetic order, or give one to a crystal that really has none."], "caution": "The crystal's structure or ground state is in some doubt; see the notes after the results.", "structure": {"cell": {"a": 7.214, "b": 12.397, "c": 8.8, "beta": 106.37}, "sites": [["Cs", "4g", 0, 0.1711, 0], ["Np", "4h", 0, 0.3333, 0.5], ["Zr", "2c", 0, 0, 0.5], ["Se", "4i", 0.2482, 0, 0.3168], ["Se", "8j", 0.2207, 0.1556, 0.6845]], "relaxed_in": "r²SCAN+rVV10", "starting_structure": "a calculated one from the Alexandria database"}, "values": {"filled_shells": {"Cs 5p": {"electrons_per_atom": 6.0, "centre_eV": -9.57, "lower_mark_eV": -9.9, "upper_mark_eV": -9.3}, "Np 6d": {"electrons_per_atom": 2.0, "centre_eV": null, "lower_mark_eV": null, "upper_mark_eV": -2.2}, "Np 5f": {"electrons_per_atom": 4.2, "centre_eV": -0.87, "lower_mark_eV": -2.2, "upper_mark_eV": -0.4}, "Zr 4d": {"electrons_per_atom": 2.6, "centre_eV": null, "lower_mark_eV": null, "upper_mark_eV": -2.0}, "Se 4p": {"electrons_per_atom": 4.7, "centre_eV": -3.04, "lower_mark_eV": -4.2, "upper_mark_eV": -2.0}}, "shares_within_0.3_eV_of_the_valence_band_top_percent": {"Np 5f": 62, "Se 4p": 29, "Np 6d": 4, "Zr 4d": 4, "the rest": 2}, "shares_within_0.3_eV_of_the_conduction_band_bottom_percent": {"Zr 4d": 40, "Np 6d": 31, "Se 4p": 13, "Np 5f": 6, "the rest": 10}, "shares_of_the_highest_filled_state_percent": {"Np 5f": 57, "Se 4p": 40, "Np 6d": 2, "the rest": 1}, "shares_of_the_lowest_empty_state_percent": {"Np 6d": 36, "Zr 4d": 36, "Se 4p": 12, "Np 5f": 2, "the rest": 13}, "other_spins_edge_below_the_valence_band_top_eV": 1.59, "other_spins_edge_above_the_conduction_band_bottom_eV": 0.27, "top_and_bottom_have_opposite_spins": false}, "ground_state": {"method": "r²SCAN+rVV10", "program": "our DFT code", "energy_above_hull_meV_per_atom": null, "magnetic_order": "ferromagnetic", "kind_of_order_is_decided_in_this_method": false}, "notes_on_the_results": {"notes": ["Part of Np 6d lies far down, among the s bands, which pull its lower mark down to −13.1 eV, and can pull its centre too, which comes out at −4.53 eV, so neither is given as a value.", "Part of Zr 4d lies far down, among the s bands, which pull its lower mark down to −8.8 eV, and can pull its centre too, which comes out at −3.63 eV, so neither is given as a value.", "The highest energy at which Cs 5p holds most of the states is −9.31 eV, and the next band begins 4.40 eV above that.", "The remaining notes are on the crystal's structure and ground state.", "The magnetic order is undecided, since the lowest states are too close to rank with confidence.", "A run with spin–orbit coupling can settle in several states, so it was started both afresh and from the saved density of a run without the coupling. The start from the density gives the values with the coupling, since it ended 22 meV per Np atom below the fresh start, which had a gap of 0.21 eV. These starts can't rule out a still lower state. Each run that read the density was on our DFT code, and its time includes a repeat of the run that saved it."]}, "run_times": {"this_property": ["Our DFT code, r²SCAN+rVV10 single point with density of states (11 atoms, 100 k-points, 567-point k-mesh for the density of states, spin-polarised): 3.6 min on 16 vCPUs (Intel Xeon)."]}}